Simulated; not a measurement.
{"formula": "BaZnOS", "space_group": "Cmcm", "property": "the gap and the moments in a hybrid functional", "method": {"name": "a hybrid functional, starting from the crystal as relaxed in r²SCAN", "program": "dft", "settings": {"hybrid": "r2SCANh"}, "run_in": "r²SCANh", "as_run": ["The DFT code calculated the crystal as relaxed in r²SCAN, with no atom moved, in r²SCANh, which has 10% exact exchange at every range, with the rest of exchange and correlation from r²SCAN."], "in_general": "Bands and any moments are made self-consistent in the hybrid from the ground state's magnetic order, with atoms held and without spin–orbit coupling. The less a crystal screens, the more exact exchange it needs. In our tests against 125 nonmagnetic solids' measured gaps, HSE06 was mostly nearer where PBE0 gave under 5 eV, which averaged 0.5 too wide. PBE0 was nearer above. Beyond 6.5 eV both fell short. The DFT code gives the levels and the moments, and our own scripts find the band edges among them."}, "notes": ["The DFT code calculated the crystal as relaxed in r²SCAN, with no atom moved, in r²SCANh, which has 10% exact exchange at every range, with the rest of exchange and correlation from r²SCAN."], "structure": {"cell": {"a": 3.954, "b": 12.904, "c": 6.124}, "sites": [["Ba", "4c", 0, 0.3926, 0.25], ["Zn", "4c", 0, 0.0971, 0.25], ["O", "4a", 0, 0, 0], ["S", "4c", 0, 0.6918, 0.25]], "relaxed_in": "r²SCAN", "starting_structure": "a measured one from the Crystallography Open Database"}, "values": {"band_gap_by_r²SCANh_in_eV": 3.35}, "notes_on_the_results": {"notes": ["Band gap (r²SCANh): 3.35 eV, indirect, from Γ to the zone-boundary point k = (0, 1, 0). The least direct gap is 3.69 eV, at Γ. r²SCAN's own gap is 2.69 eV, and its least direct gap is 2.97 eV. Here k is in the reciprocal axes of the conventional cell."]}, "run_times": {"this_calculation": ["r²SCANh single point (8 atoms, 72 k-points): 17 s on 16 vCPUs (Intel Xeon)."]}}